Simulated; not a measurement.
{"formula": "Li4FeH6", "space_group": "Im-3m", "property": "relaxed structure and formation energy", "method": {"name": "r²SCAN", "program": "dft", "known_error": "On compounds other than oxides and halides in our tests, it missed measured formation enthalpies by 0.06 eV per atom and volumes by 1.6% on average. Its competing phases and elements may have used any of our builds. Put on one zero, their energies agreed within 0.13 meV per atom in nine of ten, but about one magnetic run in fifty ended in another state."}, "notes": ["A learned potential took the relaxation's first steps, and DFT finished it. No distortion of lower symmetry was looked for, except any that an order of spins or orbitals brings, so the crystal may be unstable against one.", "The hull is built from a list of measured and predicted phases of these elements, in the same method. Most of those were relaxed by a learned potential and then loosely by DFT, which in a few left the potential's cell as it was.", "In our tests the cohesive energies of 22 transition metals missed by 0.4 eV per atom on average, and a compound carries its elements' errors in proportion.", "The formation energy leaves out zero-point energy, which matters with so much hydrogen.", "The formation energy is relative to bcc Li, ferromagnetic bcc Fe and H₂ molecules.", "The gap in r²SCAN is typically 20 to 30% too narrow, by our tests."], "structure": {"cell": {"a": 5.732}, "sites": [["Li", "8c", 0.25, 0.25, 0.25], ["Fe", "2a", 0, 0, 0], ["H", "12e", 0.2787, 0, 0]], "relaxed_in": "r²SCAN", "before_relaxation": {"source": "a calculated one, made by putting other elements into a structure from the Materials Project or the Crystallography Open Database and relaxing it with the learned potential PET-OMat", "space_group": "Im-3m", "cell": {"a": 5.727}, "sites": [["Li", "8c", 0.25, 0.25, 0.25], ["Fe", "2a", 0, 0, 0], ["H", "12e", 0.2807, 0, 0]]}}, "values": {"formation_energy_eV_per_atom": -0.391, "energy_above_hull_meV_per_atom": 11, "cohesive_energy_eV_per_atom": 2.66, "band_gap_eV": 2.08, "gap_is_direct": false, "least_direct_gap_eV": 2.24, "density_g_per_cm3": 1.58, "volume_Å3_per_atom": 8.56, "magnetic_order": "none", "dimensions_of_bonding": 3, "is_polar": false, "nearest_neighbours_Å": {"Fe–H": 1.6, "Li–H": 2.03}, "neighbours": {"Li": "6 H at 2.03 Å", "Fe": "6 H at 1.60 Å [FeH₆ octahedron]", "H": "1 Fe at 1.60 Å and 4 Li at 2.03 Å"}, "shortest_distances_of_other_pairs_Å": {"Li–Fe": 2.48, "Li–Li": 2.87}, "lowest_mixture_of_other_formulas": [{"formula": "Li3FeH7", "space_group": "Cm", "share_of_atoms": 0.5, "formation_energy_eV_per_atom": -0.257, "structure_is_from": "Alexandria"}, {"formula": "LiH", "space_group": "Fm-3m", "share_of_atoms": 0.455, "formation_energy_eV_per_atom": -0.468, "structure_is_from": "the Materials Project"}, {"formula": "Fe", "share_of_atoms": 0.045}], "energy_above_that_mixture_meV_per_atom": -49}, "notes_on_the_results": {"notes": ["Through its 6 H, Li shares faces with 2 Fe, edges with 6 Li, and corners with 6 Li (Li–H–Li 171°). Through its 6 H, Fe shares faces with 8 Li.", "The crystal lies 11 meV per atom above another structure of this formula, one built by analogy with a form of Li₄RuH₆, in space group R-3c. That structure has a formation energy of −0.402 eV per atom and 7.7 Å³ per atom, and is listed with 22 atoms in its primitive cell. On its own mesh of k-points, that structure's gap is 2.0 eV in r²SCAN.", "No moments survive from a start with parallel spins.", "The band gap is indirect, from Γ to H. The least direct gap lies at H."]}, "run_times": {"relaxation_and_ground_state": ["r²SCAN single point, 2 runs (11 atoms): 5 s (5×5×5 k-mesh, spin-polarised) and 6 s (8×8×8 k-mesh) on 4 vCPUs (Intel Xeon).", "r²SCAN relaxation (11 atoms, 5×5×5 k-mesh, 6 steps): 5 s on 4 vCPUs (Intel Xeon 6975P-C).", "r²SCAN single point with band energies, 2 runs (11 atoms, 5×5×5 k-mesh): 3 s (bands at 47 k-points) and 6 s (bands at 12 k-points) on 4 vCPUs.", "Together these used 1.7 vCPU-minutes."]}}